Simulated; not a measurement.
{"formula": "K2CuGa3Se6", "space_group": "C2/c", "property": "relaxed structure and ground state", "method": {"name": "optB88-vdW", "program": "VASP 6.6.1", "in_general": "The crystal is relaxed with density functional theory in VASP, a plane-wave PAW code, using optB88-vdW, a nonlocal van der Waals functional, with spin. DFT starts from a learned potential's guess (PET-MAD or PET-OMat) where that lies near the starting structure, and from the starting structure too where the guess goes far. A few collinear magnetic orders are tried wherever a moment survives, and the relaxation keeps the starting symmetry unless such an order lowers it. All this is at 0 K, for perfectly ordered crystals, without zero-point energy, spin–orbit coupling or a Hubbard U. VASP gives the energies, forces and stresses, and our own optimiser moves the atoms and the cell, with the stress corrected for the finite cutoff."}, "structure": {"cell": {"a": 11.126, "b": 11.147, "c": 20.836, "beta": 97.76}, "sites": [["K", "8f", 0.0859, 0.1923, 0.0811], ["K", "8f", 0.1707, 0.4333, 0.4187], ["Cu", "8f", 0.2504, 0.3132, 0.25], ["Ga", "4e", 0, 0.0582, 0.25], ["Ga", "4e", 0, 0.5679, 0.25], ["Ga", "8f", 0.0339, 0.1871, 0.8827], ["Ga", "8f", 0.2169, 0.4367, 0.618], ["Se", "8f", 0.0888, 0.2971, 0.5467], ["Se", "8f", 0.0998, 0.433, 0.1804], ["Se", "8f", 0.1146, 0.0559, 0.6791], ["Se", "8f", 0.1346, 0.1935, 0.3195], ["Se", "8f", 0.1508, 0.3182, 0.8208], ["Se", "8f", 0.1918, 0.0765, 0.9534]], "relaxed_in": "optB88-vdW", "starting_structure": "a measured one from the Crystallography Open Database", "before_relaxation": {"space_group": "C2/c", "cell": {"a": 11.031, "b": 11.05, "c": 20.808, "beta": 97.71}, "sites": [["K", "8f", 0.0847, 0.1906, 0.0797], ["K", "8f", 0.1667, 0.4371, 0.4196], ["Cu", "8f", 0.2499, 0.3129, 0.2504], ["Ga", "4e", 0, 0.0569, 0.25], ["Ga", "4e", 0, 0.5678, 0.25], ["Ga", "8f", 0.0323, 0.1871, 0.8809], ["Ga", "8f", 0.2174, 0.4381, 0.6202], ["Se", "8f", 0.0854, 0.302, 0.5499], ["Se", "8f", 0.101, 0.4343, 0.1808], ["Se", "8f", 0.1129, 0.0582, 0.6795], ["Se", "8f", 0.1355, 0.1903, 0.3184], ["Se", "8f", 0.1479, 0.3168, 0.8204], ["Se", "8f", 0.1862, 0.0725, 0.9505]]}}, "values": {"volume_Å3_per_atom": 26.67, "density_g_per_cm3": 4.28, "formation_energy_eV_per_atom": -0.832, "band_gap_eV": 1.06, "least_direct_gap_eV": 1.06, "magnetic_order": "none"}, "measured": ["Measured at an unlisted temperature: a = 11.031 Å, b = 11.050 Å, c = 20.808 Å and β = 97.71° (Ma et al., Inorganic Chemistry, 2003; COD 4313156). The relaxed volume is 1.9% larger. In the measured cell, the relaxed fractional coordinates put every atom within 0.10 Å of its measured place."], "notes_on_the_results": {"notes": ["Relaxed K₂CuGa₃Se₆: space group C2/c, 48 atoms in the primitive cell, 26.67 Å³ per atom, 4.28 g/cm³", "Neighbours: K1 and K2 have 7 Se at 3.29 to 3.71 Å [1 more Se at 4.29 to 4.30 Å]. Cu has 4 Se (2 at 2.44 and 2 at 2.46 Å) [CuSe₄ tetrahedron, angles 106 to 116°]. Ga1, Ga2, Ga3 and Ga4 have 4 Se at 2.44 to 2.47 Å [GaSe₄ tetrahedron, angles 103 to 117°]. Se1 has 2 Ga at 2.46 and 2.47 Å (106° apart) and 3 K (1 at 3.29, 1 at 3.30 and 1 at 3.71 Å). Se2, Se3, Se4 and Se5 have 2 Ga at 2.44 to 2.46 Å, 1 Cu at 2.44 to 2.46 Å and 2 K at 3.34 to 3.43 Å. Se6 has 2 Ga at 2.47 Å (106° apart) and 3 K (1 at 3.30, 1 at 3.31 and 1 at 3.71 Å). The shortest Ga–Ga distance is 3.87 Å, Cu–Ga 3.89 Å, K–K 3.92 Å and K–Cu 3.97 Å.", "Formation energy: −0.832 eV per atom, from bcc K (space group Im-3m), fcc Cu (space group Fm-3m), α-Ga (space group Cmce) and trigonal Se (space group P3_121).", "Magnetism: no moments survive from a start with parallel spins.", "Band gap (optB88-vdW): 1.06 eV, direct, at Γ."]}, "run_times": {"this_calculation": ["The learned potential PET-MAD, first guess at the structure, which DFT may not use (48 atoms): 14 s on 4 vCPUs (AMD EPYC).", "VASP, optB88-vdW single point, 2 runs (48 atoms): 5.9 min (9 k-points, spin-polarised, light settings) and 8.3 min (18 k-points) on 32 vCPUs.", "The learned potential PET-OMat, finite-difference Hessian to precondition DFT's relaxation (48 atoms): 13 s on 4 vCPUs (AMD EPYC).", "VASP, optB88-vdW relaxation (48 atoms, 9 k-points, 3 steps): 12 min on 32 vCPUs (Intel Xeon).", "VASP, optB88-vdW single point with band energies (48 atoms, 9 k-points, bands at 53 k-points): 28 min on 32 vCPUs (Intel Xeon).", "Together these used 29 vCPU-hours."]}}